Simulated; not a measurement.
{"formula": "Tl4NpSe4", "space_group": "C2/m", "property": "electric field gradients and quadrupole couplings", "method": {"name": "r²SCAN+rVV10", "program": "dft", "known_error": "In our tests on 74 crystals, none a known magnet or with a U, 83 quadrupole couplings lay typically 10% from the measured ones, but small ones can be far off, and in four salts with nearly degenerate d orbitals Fe's Mössbauer splittings were mostly 1.6 to 3 times too large."}, "notes": ["The gradients are for atoms at rest. Vzz is the tensor's principal value of largest size. A site's number counts its element's sites in the structure's order.", "Spin–orbit coupling is left out, which can move the gradients at and beside Tl and Np. In our tests it moved some heavy elements' by next to nothing, and Bi's in Bi₂Se₃ by over half.", "We haven't compared a gradient at Tl1 and Tl2 with measurement, so the known error doesn't cover it.", "The gradients are those of the magnetic state, whose order, uneven filling of the orbitals or slight distortion can give a site a gradient or an asymmetry that the structure's symmetry forbids. Where it makes a site's atoms differ, the largest is given.", "The remaining notes are on the crystal's structure and ground state.", "A partly filled 5f shell has several states in r²SCAN, and a calculation can end in one that is up to 0.1 eV per atom above the lowest, with another gap and another ranking of the magnetic orders.", "The ground state's moments on neptunium are the spins alone, without the orbital moments that spin–orbit coupling brings. The real moments on neptunium, and their order, may be quite different, or they may vanish.", "r²SCAN puts the filled 5f levels of neptunium too high and the empty ones too low, so the real gap may be much wider than r²SCAN's.", "r²SCAN+rVV10 can choose the wrong magnetic order, or give one to a crystal that really has none."], "caution": "Some of these results are doubtful; see the notes after them.", "structure": {"cell": {"a": 14.126, "b": 4.237, "c": 10.598, "beta": 121.11}, "sites": [["Tl", "4i", 0.1875, 0, 0.7579], ["Tl", "4i", 0.4213, 0, 0.5999], ["Np", "2a", 0, 0, 0], ["Se", "4i", 0.1715, 0, 0.2947], ["Se", "4i", 0.3921, 0, 0.0591]], "relaxed_in": "r²SCAN+rVV10", "starting_structure": "a calculated one from the Alexandria database"}, "values": {"sites": {"Tl1": {"Vzz_1e21_V_per_m2": -9.21, "asymmetry": 0.34}, "Tl2": {"Vzz_1e21_V_per_m2": -10.3, "asymmetry": 0.85}, "Np": {"Vzz_1e21_V_per_m2": null}, "Se1": {"Vzz_1e21_V_per_m2": -7.16, "asymmetry": 0.21, "Vzz_axis": "towards a neighbouring Np"}, "Se2": {"Vzz_1e21_V_per_m2": 7.91, "asymmetry": 0.01, "Vzz_axis": "towards a neighbouring Tl"}}}, "ground_state": {"method": "r²SCAN+rVV10", "program": "dft", "energy_above_hull_meV_per_atom": 0, "magnetic_order": "ferromagnetic", "kind_of_order_is_decided_in_this_method": false}, "notes_on_the_results": {"notes": ["In 10²¹ V/m², Vzz comes out as +9.52 (asymmetry 0.29) at Np. That isn't given as a value, since the f shell may be partly filled, and this calculation can't be relied on for which of its orbitals are filled.", "By Löwdin's projections, Se1's p orbital along the axis of Vzz holds 1.51 electrons, and the two across it 1.48 each on average; Se2's p orbital along the axis of Vzz holds 1.45 electrons, and the two across it 1.51 each on average. These counts move charge from anions to cations, so they compare only between sites with like neighbours, and to about 0.03 electron. In our tests an imbalance of under 0.2 electron followed the gradient poorly.", "Where the asymmetry is near 1, Vzz's sign and axis say little.", "The remaining notes are on the crystal's structure and ground state.", "The magnetic order is undecided, since the lowest states are too close to rank with confidence.", "The gap depends on the order: in r²SCAN+rVV10 and on the same k-points, another state, with opposed spins and no net moment, has a gap that is 0.08 eV wider."]}, "run_times": {"this_property": ["r²SCAN+rVV10 single point with electric field gradients (9 atoms, 160 k-points, spin-polarised): 90 s on 16 vCPUs (Intel Xeon).", "r²SCAN+rVV10 single point (9 atoms, 160 k-points, spin-polarised): 97 s on 16 vCPUs (Intel Xeon).", "Together these used 50 vCPU-minutes."]}}